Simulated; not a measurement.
{"formula": "Zn3BeS4", "space_group": "P-43m", "property": "surface energy and band edges", "of": {"face": "(1 1 0)", "terminations": ["S, with 2 Zn at 0.11 Å beneath it as cut", "ZnBeS2, with S at 1.75 Å beneath it as cut"]}, "method": {"name": "r²SCAN on a slab, with HSE06 for the band edges that are marked so", "program": "dft", "known_error": "In our tests on ten faces, ionisation energies were on average 0.4 eV off in HSE06 and 0.8 in r²SCAN, and up to 1.1 and 1.7 too low (MgO), and seven faces' affinities 0.3 and 0.4 eV off on average, and up to 0.9 and 1.2; the surface energy is untested."}, "notes": ["The cut breaks 7.7 Zn–S (2.32 Å) and 2.6 Be–S (2.15 Å) bonds per nm², for the two new faces together.", "The slab's two sides differ, so its energy and stress are their means, and any pair of numbers is in the order of the terminations.", "The slab is bare and stoichiometric. A learned potential (PET-OMat) chose its cut and starting positions, from which r²SCAN relaxed it, with its middle held. A reconstruction may have been missed.", "The remaining notes are on the crystal's structure and ground state.", "The gap in r²SCAN is typically 20 to 30% too narrow, by our tests."], "values": {"mean_surface_energy_J_per_m2": 0.56, "ionisation_energy_eV": [6.36, 6.48], "electron_affinity_eV": [2.97, 3.09], "ionisation_energy_hse06_eV": [6.77, 6.91], "electron_affinity_hse06_eV": [2.74, 2.89], "mean_tensile_surface_stress_averaged_over_directions_N_per_m": 0.3, "outer_atoms_move_out_from_slab_middle_A": [{"S": 0.08}, {"Zn": -0.38, "Be": -0.44, "S": 0.13}]}, "structure": {"cell": {"a": 5.26}, "sites": [["Zn", "3c", 0, 0.5, 0.5], ["Be", "1a", 0, 0, 0], ["S", "4e", 0.2356, 0.2356, 0.2356]], "relaxed_in": "r²SCAN", "starting_structure": "a calculated one from the Alexandria database", "slab": {"atoms": 40, "thickness_A": 18.6, "surface_cell": {"a": 5.26, "b": 7.44, "gamma": 90.0}}}, "ground_state": {"method": "r²SCAN", "program": "dft", "energy_above_hull_meV_per_atom": 20, "magnetic_order": "none"}, "run_times": {"this_property": ["The learned potential PET-OMat, first guess at the structure, which DFT may not use (8 atoms): 9 s on 4 vCPUs (Intel Xeon).", "The learned potential PET-OMat, screening and relaxations of candidate slabs, 4 runs (at most 128 atoms): from 40 s (1 face) to 3.8 min (9 faces) on 16 vCPUs (AMD EPYC), summing to 6.9 min.", "r²SCAN single point, 11 runs: from 18 s (40 atoms, 12 k-points, cell with vacuum) to 12 min (112 atoms, 32 k-points, cell with vacuum) on 16 vCPUs (Intel Xeon), summing to 34 min.", "r²SCAN single point, 9 runs: from 8 s (8 atoms, 80 k-points) to 34 s (32 atoms, 16 k-points, cell with vacuum) on 4 vCPUs (Intel Xeon), summing to 2.8 min.", "r²SCAN relaxation in a fixed cell, 6 runs (cell with vacuum): from 9 s (32 atoms, 16 k-points, 2 steps) to 56 s (88 atoms, 4 k-points, 5 steps) on 16 vCPUs, summing to 2.5 min.", "r²SCAN single point with band energies, 3 runs (cell with vacuum): from 34 s (32 atoms, 16 k-points, bands at 20 k-points) to 3.5 min (88 atoms, 8 k-points, bands at 22 k-points) on 16 vCPUs (Intel Xeon), summing to 4.8 min.", "r²SCAN single point with band energies, 2 runs (8 atoms, bands at 1 k-point): 7 s (32 k-points) and 7 s (54 k-points) on 4 vCPUs (Intel Xeon).", "HSE06 single point (8 atoms, 32 k-points): 8 s on 16 vCPUs (AMD EPYC).", "HSE06 single point, 3 runs (cell with vacuum): from 31 s (24 atoms, 9 k-points) to 2.5 min (56 atoms, 3 k-points) on 16 vCPUs (Intel Xeon), summing to 3.9 min.", "Together these used 14 vCPU-hours.", "These runs were for 5 cuts of its faces together."]}}